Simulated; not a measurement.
{"material": "amorphous Al₂Hf₂O₇ on Si", "family": "amorphous insulators on silicon, germanium and other cubic channels", "design": {"channel": "Si", "host": "Al", "guest": "Hf", "share": 0.5, "nitrogen": 0}, "what": "one cell of amorphous Al₂Hf₂O₇", "formula": "Al20Hf20O70", "method": "Quenched from the melt with the learned potential PET-MAD, which also gave the vibrations, and relaxed with its cell in r²SCAN (our DFT code). The gap with vibrations is from one snapshot, so its difference from the gap at rest is noisy. A gap is at Γ. It passes over one filled level for every 20 anions, and up to as many empty ones that are spread over fewer than ten atoms. The optical permittivity is from r²SCAN in VASP.", "check_against_measurements": {"summary": "This method failed its check, against internal photoemission from one group on 12 channels and photoemission from seven groups on silicon. Between channels, a change in the insulator's conduction edge over the channel's valence edge was 0.68 eV off (root mean square), where 0.5 was allowed and predicting no change gives 0.70. A change of insulator was 0.69 eV off for electrons, against 0.64, and 0.87 for holes, against 0.92. Without silica, both were about twice as far off as predicting no change. Against internal photoemission, the conduction edges of insulators other than silica lay 0.5 eV too low on silicon, on average, and 0.5 eV too high on germanium. Barriers for holes were 0.7 eV too high on average, and Al₂O₃'s and HfO₂'s on silicon 0.9 to 2.3 eV too high. Nine of the alloy channels weren't compared, SiGe among them. The channel's gap, which the barrier for electrons subtracts, is unchecked, as are the density, the permittivity and the bonds.", "properties": {}}, "caveats": ["By our own rule, a cell is partly crystallised if its cations' strongest Bragg peak is over half a perfect crystal's. Glassy ones have 0.15 to 0.4 of it, and some lie between.", "The hybrid's gaps of these glasses can miss those of real films by about 2 eV either way. Silica's is 9.9 eV against a measured 8.9 (Afanas'ev and Stesmans, 2000)."], "quench_ps": 14.1, "partly_crystallised": false, "density_g_cm3": 6.35, "optical_permittivity_zz": 3.397, "gap_ev": {"r2scan": 4.904, "hse06": 5.975, "dielectric_dependent_pbe0": 7.151, "dielectric_dependent_pbe0_with_vibrations": 6.899}, "cations": {"Al": {"anions_around": 4.55, "median_bond_angstrom": 1.807}, "Hf": {"anions_around": 6.3, "median_bond_angstrom": 2.112}}, "largest_force_left_ev_angstrom": 0.035, "structure_from_learned_potential": {"lattice_angstrom": [[11.104, 0.0, 0.0], [0.0, 11.104, 0.0], [0.0, 0.0, 11.104]], "sites_fractional": [["Al", 0.8036, 0.0852, 0.2754], ["O", 0.5436, 0.5165, 0.6985], ["O", 0.5083, 0.0862, 0.8491], ["Al", 0.7597, 0.2587, 0.68], ["O", 0.274, 0.4032, 0.3376], ["O", 0.5538, 0.6606, 0.4867], ["O", 0.6105, 0.8568, 0.0518], ["Hf", 0.3817, 0.7162, 0.4901], ["O", 0.6642, 0.7559, 0.2496], ["O", 0.1622, 0.3473, 0.5446], ["O", 0.4735, 0.36, 0.8904], ["O", 0.0439, 0.3158, 0.2139], ["O", 0.7717, 0.0911, 0.4333], ["O", 0.5077, 0.265, 0.3025], ["Hf", 0.2378, 0.9354, 0.6147], ["Al", 0.8737, 0.0213, 0.9708], ["Hf", 0.1618, 0.4994, 0.4354], ["O", 0.6373, 0.7748, 0.7853], ["Al", 0.3905, 0.3559, 0.2422], ["Hf", 0.34, 0.2788, 0.0049], ["O", 0.3737, 0.0288, 0.6833], ["Al", 0.6924, 0.7278, 0.0981], ["Al", 0.5153, 0.113, 0.6817], ["O", 0.7939, 0.2704, 0.8325], ["Hf", 0.2039, 0.6062, 0.7093], ["O", 0.1123, 0.8339, 0.2219], ["O", 0.7337, 0.5424, 0.3882], ["O", 0.0525, 0.5621, 0.6254], ["O", 0.5281, 0.3781, 0.4982], ["Hf", 0.987, 0.7351, 0.9563], ["Hf", 0.5587, 0.9089, 0.2338], ["O", 0.1871, 0.6959, 0.8683], ["O", 0.2983, 0.4749, 0.7631], ["O", 0.7963, 0.4024, 0.6124], ["Al", 0.9467, 0.2653, 0.8597], ["Al", 0.785, 0.5205, 0.0054], ["O", 0.5235, 0.2094, 0.0653], ["Hf", 0.9837, 0.3116, 0.5615], ["O", 0.6022, 0.8929, 0.4121], ["O", 0.609, 0.2435, 0.7161], ["O", 0.9381, 0.7167, 0.7784], ["Hf", 0.6279, 0.2341, 0.911], ["Al", 0.9082, 0.2609, 0.1446], ["O", 0.9807, 0.906, 0.0321], ["O", 0.5422, 0.1152, 0.5201], ["Al", 0.4673, 0.237, 0.4578], ["Al", 0.1765, 0.6882, 0.2029], ["Hf", 0.3466, 0.7222, 0.949], ["Hf", 0.8105, 0.8267, 0.7044], ["O", 0.9587, 0.312, 0.0055], ["Al", 0.0163, 0.9627, 0.1842], ["O", 0.2666, 0.7164, 0.3481], ["O", 0.2804, 0.1416, 0.9189], ["Hf", 0.8965, 0.5441, 0.3094], ["Hf", 0.7253, 0.7397, 0.4245], ["Al", 0.2516, 0.2241, 0.5935], ["O", 0.7709, 0.2456, 0.2263], ["Hf", 0.2393, 0.9135, 0.325], ["O", 0.8869, 0.7124, 0.3493], ["O", 0.389, 0.2636, 0.6595], ["O", 0.0845, 0.6435, 0.0735], ["O", 0.4135, 0.883, 0.9022], ["O", 0.7414, 0.5506, 0.8444], ["O", 0.4844, 0.6071, 0.9131], ["O", 0.4316, 0.4366, 0.118], ["O", 0.8328, 0.6964, 0.036], ["O", 0.1407, 0.1249, 0.6512], ["O", 0.31, 0.7061, 0.1139], ["O", 0.9676, 0.946, 0.6697], ["O", 0.6468, 0.9922, 0.6805], ["O", 0.9766, 0.1083, 0.8728], ["O", 0.6532, 0.0569, 0.2215], ["Hf", 0.6162, 0.9367, 0.8821], ["O", 0.0935, 0.5618, 0.2737], ["O", 0.6787, 0.3846, 0.0047], ["Hf", 0.8959, 0.5381, 0.7354], ["Hf", 0.9415, 0.0235, 0.4962], ["O", 0.9931, 0.3608, 0.7419], ["O", 0.6444, 0.584, 0.0732], ["O", 0.9081, 0.0956, 0.1261], ["O", 0.3526, 0.8951, 0.4749], ["O", 0.023, 0.1816, 0.4309], ["O", 0.7975, 0.8829, 0.5279], ["O", 0.1429, 0.0559, 0.241], ["O", 0.8089, 0.9067, 0.8694], ["O", 0.2049, 0.3974, 1.0], ["O", 0.9163, 0.9734, 0.3117], ["O", 0.7753, 0.6533, 0.6145], ["Al", 0.4338, 0.3994, 0.7367], ["Al", 0.6122, 0.2116, 0.195], ["O", 0.1213, 0.9475, 0.4719], ["O", 0.2976, 0.2402, 0.1788], ["O", 0.2917, 0.762, 0.6499], ["O", 0.8775, 0.1718, 0.6178], ["Al", 0.5398, 0.4787, 0.0133], ["O", 0.1888, 0.9475, 0.7975], ["Al", 0.6612, 0.0037, 0.5138], ["Al", 0.3403, 0.0171, 0.8457], ["Hf", 0.1677, 0.219, 0.3087], ["Al", 0.6046, 0.6212, 0.8032], ["O", 0.3888, 0.9414, 0.232], ["O", 0.307, 0.184, 0.4452], ["O", 0.9774, 0.4404, 0.4341], ["O", 0.7184, 0.0804, 0.9633], ["Al", 0.0621, 0.037, 0.763], ["O", 0.8729, 0.4779, 0.1428], ["O", 0.9545, 0.5304, 0.9195], ["Hf", 0.6417, 0.4987, 0.5398], ["Hf", 0.0587, 0.4598, 0.0682], ["O", 0.2904, 0.5682, 0.5392]]}, "structure_after_r2scan": {"lattice_angstrom": [[10.794, 0.019, 0.019], [0.019, 11.18, 0.04], [0.019, 0.04, 11.332]], "sites_fractional": [["Al", 0.8024, 0.0849, 0.2789], ["O", 0.5475, 0.511, 0.6999], ["O", 0.5049, 0.0867, 0.849], ["Al", 0.7588, 0.2589, 0.683], ["O", 0.274, 0.3996, 0.3406], ["O", 0.5581, 0.6627, 0.4916], ["O", 0.6088, 0.8559, 0.0497], ["Hf", 0.3855, 0.7277, 0.4889], ["O", 0.6655, 0.7552, 0.2456], ["O", 0.164, 0.346, 0.5485], ["O", 0.4696, 0.3573, 0.8926], ["O", 0.0443, 0.3181, 0.2108], ["O", 0.7662, 0.0865, 0.4327], ["O", 0.5099, 0.2662, 0.3002], ["Hf", 0.2318, 0.9371, 0.615], ["Al", 0.8761, 0.0174, 0.9696], ["Hf", 0.1636, 0.4967, 0.4423], ["O", 0.6372, 0.7717, 0.787], ["Al", 0.3887, 0.3568, 0.2405], ["Hf", 0.3385, 0.2692, 0.0083], ["O", 0.3676, 0.0322, 0.6846], ["Al", 0.6897, 0.7255, 0.0959], ["Al", 0.5109, 0.1162, 0.6827], ["O", 0.7943, 0.2716, 0.8319], ["Hf", 0.2038, 0.6131, 0.7069], ["O", 0.1167, 0.8381, 0.222], ["O", 0.7373, 0.5453, 0.3924], ["O", 0.0523, 0.5601, 0.6241], ["O", 0.5301, 0.3758, 0.4979], ["Hf", 0.9938, 0.7326, 0.9564], ["Hf", 0.5577, 0.9096, 0.2279], ["O", 0.1875, 0.6947, 0.87], ["O", 0.3, 0.4826, 0.756], ["O", 0.7973, 0.3998, 0.6133], ["Al", 0.9505, 0.2659, 0.8611], ["Al", 0.7842, 0.521, 0.0083], ["O", 0.5228, 0.2066, 0.0649], ["Hf", 0.9816, 0.3099, 0.5622], ["O", 0.5966, 0.8927, 0.4056], ["O", 0.6058, 0.2436, 0.7201], ["O", 0.9441, 0.7143, 0.7805], ["Hf", 0.6279, 0.2329, 0.911], ["Al", 0.9121, 0.2542, 0.141], ["O", 0.9818, 0.902, 0.0334], ["O", 0.5403, 0.1174, 0.5234], ["Al", 0.4711, 0.2372, 0.4519], ["Al", 0.1831, 0.6936, 0.2059], ["Hf", 0.3503, 0.7223, 0.9486], ["Hf", 0.8112, 0.8208, 0.7042], ["O", 0.9546, 0.3124, 0.0046], ["Al", 0.0166, 0.9633, 0.1828], ["O", 0.2863, 0.7321, 0.3405], ["O", 0.2733, 0.1346, 0.9254], ["Hf", 0.9028, 0.5455, 0.3084], ["Hf", 0.7249, 0.7409, 0.4165], ["Al", 0.2525, 0.2212, 0.5946], ["O", 0.774, 0.2428, 0.226], ["Hf", 0.241, 0.9205, 0.3273], ["O", 0.8914, 0.7128, 0.3492], ["O", 0.3851, 0.2624, 0.6689], ["O", 0.0875, 0.6415, 0.0811], ["O", 0.4131, 0.8826, 0.8973], ["O", 0.7431, 0.5468, 0.8498], ["O", 0.4844, 0.6025, 0.9102], ["O", 0.4286, 0.4341, 0.1171], ["O", 0.8317, 0.6942, 0.0295], ["O", 0.1331, 0.1259, 0.6485], ["O", 0.3167, 0.7101, 0.1108], ["O", 0.9672, 0.9441, 0.6656], ["O", 0.6392, 0.9888, 0.6794], ["O", 0.9758, 0.1088, 0.8726], ["O", 0.6527, 0.0567, 0.2187], ["Hf", 0.6149, 0.9362, 0.8788], ["O", 0.1014, 0.5754, 0.2903], ["O", 0.6793, 0.3823, 0.0064], ["Hf", 0.8975, 0.5364, 0.7377], ["Hf", 0.9385, 0.0228, 0.4955], ["O", 0.9956, 0.3571, 0.7418], ["O", 0.64, 0.5823, 0.0754], ["O", 0.9123, 0.0925, 0.1225], ["O", 0.3522, 0.905, 0.4787], ["O", 0.0181, 0.1829, 0.4307], ["O", 0.7915, 0.8771, 0.5294], ["O", 0.1408, 0.0598, 0.2443], ["O", 0.8125, 0.9063, 0.8643], ["O", 0.2065, 0.3926, 0.9932], ["O", 0.915, 0.9731, 0.3106], ["O", 0.7769, 0.6453, 0.6273], ["Al", 0.4337, 0.3963, 0.7405], ["Al", 0.6124, 0.2111, 0.192], ["O", 0.1172, 0.9493, 0.4707], ["O", 0.2955, 0.2406, 0.1807], ["O", 0.2912, 0.7675, 0.6485], ["O", 0.8729, 0.1691, 0.6175], ["Al", 0.5372, 0.4763, 0.0126], ["O", 0.183, 0.948, 0.7963], ["Al", 0.6537, 0.9987, 0.5145], ["Al", 0.3345, 0.0166, 0.8447], ["Hf", 0.1649, 0.2212, 0.3111], ["Al", 0.6068, 0.6176, 0.8012], ["O", 0.3886, 0.9574, 0.2308], ["O", 0.3073, 0.1848, 0.4475], ["O", 0.9772, 0.4364, 0.433], ["O", 0.7185, 0.0773, 0.9615], ["Al", 0.0548, 0.0383, 0.7599], ["O", 0.8753, 0.4857, 0.1433], ["O", 0.9632, 0.5306, 0.9192], ["Hf", 0.6433, 0.4984, 0.5409], ["Hf", 0.0601, 0.4597, 0.062], ["O", 0.2891, 0.581, 0.5349]]}, "run_times": ["r²SCAN and HSE06 on the channel's crystal in our DFT code (8 atoms): 26 s on 16 vCPUs (Intel Xeon).", "melt, quench and vibrations of the glass with PET-MAD, 6 runs (110 atoms): 1,183 to 3,055 s each on 4 vCPUs (AMD EPYC, Intel Xeon).", "r²SCAN relaxation of the glass in our DFT code, 6 runs (110 atoms): 103 to 421 s each on 16 vCPUs (AMD EPYC, Intel Xeon).", "levels of the glass in our DFT code, once with HSE06 and twice with dielectric-dependent PBE0, 6 runs (110 atoms): 289 to 497 s each on 16 vCPUs (AMD EPYC).", "melt and quench of the insulator on the channel with PET-MAD, 10 runs (225 atoms): 495 to 1,260 s each on 16 vCPUs (AMD EPYC, Intel Xeon).", "r²SCAN relaxation of the stack in our DFT code, 10 runs (225 atoms): 121 to 373 s each on 16 vCPUs (AMD EPYC, Intel Xeon)."]}